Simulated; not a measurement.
{"formula": "NiRuRh2", "space_group": "Pmmm", "property": "Mössbauer parameters", "of": {"nucleus": "99Ru"}, "method": {"name": "r²SCAN", "program": "dft", "known_error": "In our tests its isomer shifts missed 11 measured ones by 0.06 mm/s on average, of a range of 1.9."}, "notes": ["The parameters are for atoms at rest. Velocities are for the γ ray of 89.4 keV. The coupling is eQVzz, for the excited level's tabulated quadrupole moment Q of +231 mb (Stone, IAEA, INDC(NDS)-0833, 2021).", "The hyperfine field rests on the calculated magnetic order, leaves out its orbital and dipolar parts, which can be as large, and isn't given as a value. In our tests on two oxides, with parallel spins, it was 0.9 and 2.9 times the measured one.", "The isomer shift is against Ru metal, from the density at the nucleus by a straight line that is fitted to the measured shifts of 11 sites. Four of those are complex ions, which we calculated in salts of our own choice. We haven't compared this nucleus's calculated couplings with measured ones.", "The gradients are those of the magnetic state, whose order, uneven filling of the orbitals or slight distortion can give a site a gradient or an asymmetry that the structure's symmetry forbids.", "The remaining notes are on the crystal's structure and ground state.", "r²SCAN can give a metal moments that are too large, or that the real one lacks, and can choose the wrong order."], "structure": {"cell": {"a": 2.663, "b": 3.703, "c": 5.248}, "sites": [["Ni", "1a", 0, 0, 0], ["Ru", "1c", 0, 0, 0.5], ["Rh", "2t", 0.5, 0.5, 0.2462]], "relaxed_in": "r²SCAN", "starting_structure": "a calculated one from the Alexandria database"}, "values": {"sites": {"Ru": {"isomer_shift_mm_per_s": -0.02, "quadrupole_coupling_mm_per_s": 0.09, "Vzz_1e21_V_per_m2": 1.19, "asymmetry": 0.35, "Vzz_axis": "along a (towards a neighbouring Ru)", "contact_hyperfine_field_T": null}}}, "ground_state": {"method": "r²SCAN", "program": "dft", "energy_above_hull_meV_per_atom": 48, "magnetic_order": "antiferromagnetic"}, "notes_on_the_results": {"notes": ["At Ru the calculation gives a contact hyperfine field of zero.", "By Löwdin's projections, Ru's d orbitals hold 7.19 electrons, and dxy + dx²−y² − (dxz + dyz)/2 − dz² is +0.05, with z along the axis of Vzz. These counts move charge from anions to cations, so they compare only between sites with like neighbours, and to about 0.03 electron. A positive imbalance makes Vzz more positive, but uneven p orbitals, which aren't counted, often outweigh it."]}, "run_times": {"this_property": ["r²SCAN single point with electric field gradients, 2 runs (8 atoms, spin-polarised): 38 s (1,800 k-points) and 73 s (3,876 k-points) on 16 vCPUs (AMD EPYC).", "r²SCAN single point (8 atoms, 2,090 k-points, spin-polarised): 59 s on 16 vCPUs (AMD EPYC).", "Together these used 45 vCPU-minutes."]}}